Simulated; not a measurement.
{"formula": "Ta2O5", "space_group": "C2/m", "property": "Raman spectrum", "method": {"name": "harmonic modes at Γ, from force constants by displacements in r²SCAN+rVV10, and Born charges and Raman tensors by perturbation theory in r²SCAN, with Placzek's formula for a powder's areas at 532 nm and 300 K, off resonance", "program": "The DFT code, with our own scripts for the modes, their symmetries and their areas", "known_error": "In our tests on 40 insulators, half of 110 measured Raman lines were met within 1.4%, and nine in ten within 7%; the line of largest area was the one that is measured strongest in 8 of 10 crystals (whose spectra we took from memory), and no efficiency was set against a measured one."}, "notes": ["Strongest means of largest area. Widths aren't calculated, and a narrow line may stand taller.", "Only a few kinds of bond are examined in naming a mode's motion, so it may also stretch others.", "The values leave out spin–orbit coupling.", "The remaining notes are on the crystal's structure and ground state.", "The gap in r²SCAN+rVV10 is typically 20 to 30% too narrow, by our tests."], "caution": "Some of these results are doubtful; see the notes after them.", "values": {"lines_allowed_by_symmetry": 30, "strongest_line_cm-1": 54, "strongest_line_percent_of_area": 34, "strongest_line_efficiency_1e-9_per_cm_per_sr": 2300, "total_efficiency_1e-9_per_cm_per_sr": 6700, "lines": [{"frequency_cm-1": 22, "symmetry": "Bg", "area_percent_of_strongest": null, "kinetic_energy_and_motion": "Ta 77%, O 23%"}, {"frequency_cm-1": 39, "symmetry": "Ag", "area_percent_of_strongest": null, "kinetic_energy_and_motion": "Ta 90%"}, {"frequency_cm-1": 51, "symmetry": "Ag", "area_percent_of_strongest": 6, "kinetic_energy_and_motion": "Ta 97%"}, {"frequency_cm-1": 54, "symmetry": "Ag", "area_percent_of_strongest": 100, "kinetic_energy_and_motion": "Ta 96%"}, {"frequency_cm-1": 88, "symmetry": "Bg", "area_percent_of_strongest": 5, "kinetic_energy_and_motion": "Ta 65%, O 35%"}, {"frequency_cm-1": 108, "symmetry": "Bg", "area_percent_of_strongest": 15, "kinetic_energy_and_motion": "Ta 99%"}, {"frequency_cm-1": 116, "symmetry": "Ag", "area_percent_of_strongest": "<1", "kinetic_energy_and_motion": "Ta 81%, O 19%"}, {"frequency_cm-1": 129, "symmetry": "Bg", "area_percent_of_strongest": "<1", "kinetic_energy_and_motion": "O 64%, Ta 36%"}, {"frequency_cm-1": 161, "symmetry": "Bg", "area_percent_of_strongest": 2, "kinetic_energy_and_motion": "O 87%"}, {"frequency_cm-1": 182, "symmetry": "Bg", "area_percent_of_strongest": 6, "kinetic_energy_and_motion": "O 100%"}, {"frequency_cm-1": 201, "symmetry": "Ag", "area_percent_of_strongest": 1, "kinetic_energy_and_motion": "Ta 56%, O 44%"}, {"frequency_cm-1": 217, "symmetry": "Ag", "area_percent_of_strongest": 3, "kinetic_energy_and_motion": "O 67%, Ta 33%"}, {"frequency_cm-1": 221, "symmetry": "Bg", "area_percent_of_strongest": 1, "kinetic_energy_and_motion": "O 95%"}, {"frequency_cm-1": 224, "symmetry": "Ag", "area_percent_of_strongest": 16, "kinetic_energy_and_motion": "O 88%"}, {"frequency_cm-1": 255, "symmetry": "Ag", "area_percent_of_strongest": 3, "kinetic_energy_and_motion": "O 86%"}, {"frequency_cm-1": 265, "symmetry": "Ag", "area_percent_of_strongest": 28, "kinetic_energy_and_motion": "O 87%"}, {"frequency_cm-1": 275, "symmetry": "Ag", "area_percent_of_strongest": "<1", "kinetic_energy_and_motion": "O 96%"}, {"frequency_cm-1": 280, "symmetry": "Ag", "area_percent_of_strongest": 3, "kinetic_energy_and_motion": "O 64%, Ta 36%"}, {"frequency_cm-1": 282, "symmetry": "Ag", "area_percent_of_strongest": 11, "kinetic_energy_and_motion": "O 60%, Ta 40%"}, {"frequency_cm-1": 302, "symmetry": "Ag", "area_percent_of_strongest": 2, "kinetic_energy_and_motion": "O 100%"}, {"frequency_cm-1": 487, "symmetry": "Ag", "area_percent_of_strongest": "<1", "kinetic_energy_and_motion": "O 98%; stretches Ta–O"}, {"frequency_cm-1": 502, "symmetry": "Ag", "area_percent_of_strongest": 2, "kinetic_energy_and_motion": "O 95%; stretches Ta–O"}, {"frequency_cm-1": 537, "symmetry": "Bg", "area_percent_of_strongest": "<1", "kinetic_energy_and_motion": "O 97%; stretches Ta–O"}, {"frequency_cm-1": 553, "symmetry": "Ag", "area_percent_of_strongest": "<1", "kinetic_energy_and_motion": "O 88%; stretches Ta–O"}, {"frequency_cm-1": 564, "symmetry": "Ag", "area_percent_of_strongest": 4, "kinetic_energy_and_motion": "O 99%; stretches Ta–O"}, {"frequency_cm-1": 572, "symmetry": "Ag", "area_percent_of_strongest": 70, "kinetic_energy_and_motion": "O 99%; stretches Ta–O"}, {"frequency_cm-1": 591, "symmetry": "Ag", "area_percent_of_strongest": 2, "kinetic_energy_and_motion": "O 99%; stretches Ta–O"}, {"frequency_cm-1": 687, "symmetry": "Bg", "area_percent_of_strongest": 3, "kinetic_energy_and_motion": "O 99%; stretches Ta–O"}, {"frequency_cm-1": 687, "symmetry": "Bg", "area_percent_of_strongest": 10, "kinetic_energy_and_motion": "O 99%; stretches Ta–O"}, {"frequency_cm-1": 1013, "symmetry": "Ag", "area_percent_of_strongest": "<1", "kinetic_energy_and_motion": "O 96%; stretches Ta–O"}], "optical_modes_by_where_symmetry_allows_them": {"Raman": "20Ag + 10Bg", "infrared": "10Au + 20Bu"}, "mean_electronic_permittivity": 4.74}, "measured": ["Measured on Ta2O5 (phase not stated): electronic permittivity 4.84 (refractive index squared)."], "structure": {"cell": {"a": 38.951, "b": 3.83, "c": 3.868, "beta": 90.11}, "sites": [["Ta", "4i", 0.0487, 0, 0.0242], ["Ta", "4i", 0.2847, 0, 0.0279], ["Ta", "4i", 0.382, 0, 0.0299], ["O", "2a", 0, 0, 0], ["O", "4i", 0.0499, 0, 0.5059], ["O", "4i", 0.1049, 0, 0.9948], ["O", "4i", 0.2284, 0, 0.9971], ["O", "4i", 0.2834, 0, 0.51], ["O", "4i", 0.3333, 0, 0.0074], ["O", "4i", 0.3832, 0, 0.5119], ["O", "4i", 0.4383, 0, 0.0009]], "relaxed_in": "r²SCAN+rVV10", "starting_structure": "a calculated one from the Materials Project"}, "ground_state": {"method": "r²SCAN+rVV10", "program": "dft", "energy_above_hull_meV_per_atom": 34, "magnetic_order": "none"}, "notes_on_the_results": {"notes": ["Its lines under 50 cm⁻¹ aren't counted among the strongest, in the shares or in the efficiencies. They lie close to the laser's own line, and their areas go nearly as the inverse square of an unsure frequency. As calculated, and in percent of the strongest line above 50 cm⁻¹, those areas are 1 at 22 and 37 at 39 cm⁻¹.", "The line at 572 cm⁻¹ is 70% as strong as the strongest, so the calculation's error could make them change places.", "In the vibration at 54 cm⁻¹, with the largest move of an atom taken as 0.1 Å, the first-order changes of length include −0.04 to +0.04 Å for Ta–O (1.86 to 2.20 Å long, and changing most at 1.86).", "For the three strongest lines above 50 cm⁻¹, the sites with at least 15% of the kinetic energy are: Ta1 (83%) in the Ag line at 54 cm⁻¹; O5 (43%) and O2 (31%) in the Ag line at 572 cm⁻¹; O8 (49%) and O4 (19%) in the Ag line at 265 cm⁻¹. An element's sites are numbered in the structure's order.", "In its harmonic spectrum, by frozen waves, a mode at Γ or on the zone's boundary is too soft, beside the calculation's noise, to be sure of its frequency or that it's real.", "The remaining notes are on the crystal's structure and ground state.", "The crystal's relaxation began in space group C2 with 21 atoms in the primitive cell, and ended within 0.03 Å of the higher symmetry of space group C2/m.", "The crystal's strongest bonds, judged by their lengths, formed layers before its relaxation, and now form a three-dimensional network.", "The crystal lies 34 meV per atom above another structure of this formula, one built by analogy with a form of Nb₂O₅, in space group C2/c."]}, "run_times": {"this_property": ["r²SCAN+rVV10 finite-difference Γ-point phonons with their ground state (21 atoms, 49 k-points): 2.7 min on 16 vCPUs (AMD EPYC).", "r²SCAN DFPT permittivity and Born charges with their ground state (21 atoms, 49 k-points, further k-points of its own for the field's response): 20 s on 16 vCPUs (AMD EPYC).", "r²SCAN DFPT Raman tensors and χ⁽²⁾ with their ground state (21 atoms, 20 k-points, 480-point k-mesh for the density and further k-points of its own for the field's response): 3.9 min on 16 vCPUs (AMD EPYC).", "Together these used 1.8 vCPU-hours."]}}